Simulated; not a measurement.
{"reaction": "Hf(OMe)4 + H2O → Hf(OH)(OMe)3 + MeOH", "what": "Exchange of OMe in tetramethoxohafnium with H2O, in the gas", "ligands": {"OMe": "methoxo", "OH": "hydroxo"}, "about": "Each species is calculated as one uncharged molecule in vacuum, in its lowest form found, whatever its form in a real solid, liquid or vapour. Molecules are chosen to fill series, and some have never been made.", "series": ["Exchange of OMe in M(OMe)4 with H2O, in the gas", "Exchange of X in HfX4 with H2O, in the gas", "Exchange of OMe in Hf(OMe)4 with a co-reactant, in the gas"], "method": {"program": "The DFT code, in Gaussian basis sets, with all electrons and scalar relativity (X2C).", "structures": "Shapes, conformers and spins were searched with the learned potential OrbMol-v2. The lowest few of each spin were then relaxed in PBE0-D3(BJ), which also gave the harmonic vibrations. That used x2c-TZVPPall on C and H, and the energies' basis on other atoms.", "energies": "Single points on those structures, each with a search for lower electronic states, in x2c-TZVPPall (quadruple zeta from K on) with added diffuse functions, and with no counterpoise correction. Open shells are unrestricted, and so is a singlet where that lowers it. Each species has the spin that is lowest in ωB97M-V, which is the main method. ωB97M(2) is a double hybrid.", "CCSD(T)": "On restricted Hartree–Fock orbitals, in x2c-TZVPPall, plus MP2's change on going to x2c-QZVPPall with added diffuse functions. Hf to Hg instead have cc-pwCVTZ-PP and cc-pwCVQZ-PP, with core potentials. The valence is correlated, with any shells just under it, and the rest is frozen. It isn't extrapolated to a complete basis.", "thermal_terms": "An ideal gas at 1 bar, of rigid rotors with PBE0-D3(BJ)'s unscaled harmonic vibrations. The entropy of modes under about 100 cm⁻¹ is damped by Grimme's formula. Only one conformer counts, so entropies and free energies of floppy molecules are rough. All the methods share these terms, and the spin–orbit shift.", "charges_and_bond_orders": "Intrinsic charges and spin populations come from the DFT code's own form of intrinsic atomic orbitals, and bond orders are Wiberg–Mayer indices in similar orbitals.", "spin_orbit_coupling": "Its shift is that of self-consistent two-component PBE0, in a triple-zeta basis with spin–orbit core potentials on heavy atoms. A light degenerate radical has its first-order lowering instead, and a free F, Cl or Br atom has its hydride's shift plus that lowering (an atom's from the DFT code's built-in PBE atom)."}, "check_against_measurements": "This reaction counts as unchecked, as the check had too few cases like it. On 30 measured exchange enthalpies (nearly all the mean, per ligand, of replacing all of a centre's halides, methyls or hydrides with HF or water), ωB97M-V is off by a mean of 5 kJ/mol (11%), and passes the marks that were set beforehand.", "check_of_the_search": "Of 139 random reactions that were searched again, with 2.5 times the effort and other random starts, 0 of 263 species and 2 of 32 saddles came out over 4 kJ/mol lower. The largest fall in a barrier was 41 kJ/mol (13%). The reaction enthalpies moved by a mean of 0.1 kJ/mol (0.04%). That leaves out 1 whose repeat hadn't ended.", "products_less_reactants": {"enthalpy_at_298_K_kJ_per_mol": {"ωB97M-V": 7.4, "PBE0-D3(BJ)": 9.2, "r²SCAN-D4": 8.7, "ωB97M(2)": 10.0, "CCSD(T)": 11.1}, "agreement": "The 5 values agree on its sign. They span 4 kJ/mol, or 50% of ωB97M-V's.", "its_parts_kJ_per_mol": {"ωB97M-V electronic energy": 7.9, "spin–orbit shift": 0.0, "PBE0-D3(BJ) zero-point energy": 1.6, "heating to 298 K": -2.1}, "PBE0-D3(BJ)_entropy_at_298_K_J_per_mol_K": 43, "ωB97M-V_Gibbs_energy_at_1_bar_kJ_per_mol": {"298 K": -6, "500 K": -16, "700 K": -28}, "D3(BJ)_dispersion's_part_of_PBE0's_value_kJ_per_mol": 2.1}, "barrier": {"path": "One step, in the reactant's spin, in which one molecule of the co-reactant binds to the centre, and passes a hydrogen to the leaving ligand's donor atom. No other mechanism was searched, and one may be faster. Any complex of the two reactants isn't calculated here. Where a Lewis acid meets a base such as NH3 or H2O, the barrier from their complex can be higher by 100 kJ/mol or more.", "search": "It's the lowest found in 40 tries with the learned potential OrbMol-v2, refined in PBE0-D3(BJ). Only the potential's own saddle, which lies close by, was followed downhill to both sides.", "check_against_measurements": "This kind of step is unchecked, as the check had no such case. A check on 9 measured activation energies (of β-hydride elimination from alkyls of B, Al and Ga, and of the decay of SiH4, Si2H6 and GeH4) missed its marks, as only 5 gave a saddle in PBE0. With ωB97M-V added for such saddles, 9 of the same cases give one, and ωB97M-V is off by a mean of 10 kJ/mol (6.3%), and most on Si2H6, whose saddle lies under its products. Its changes between like molecules are 83% off, and too few are clear for a verdict.", "notes": ["The saddle lies below the separate reactants, which first bind to each other.", "In enthalpy the saddle lies below the separate products, so parting those takes more than this barrier."], "from_the_separate_reactants_to_the_saddle_without_tunnelling": {"enthalpy_at_298_K_kJ_per_mol": {"ωB97M-V": -9.0, "PBE0-D3(BJ)": -11.1, "r²SCAN-D4": -18.3, "ωB97M(2)": -7.6, "CCSD(T)": -5.9}, "agreement": "The 5 values agree on its sign. They span 12 kJ/mol, or 138% of ωB97M-V's.", "its_parts_kJ_per_mol": {"ωB97M-V electronic energy": -2.6, "spin–orbit shift": 0.2, "PBE0-D3(BJ) zero-point energy": 0.0, "heating to 298 K": -6.6}, "PBE0-D3(BJ)_entropy_at_298_K_J_per_mol_K": -140, "ωB97M-V_Gibbs_energy_at_1_bar_kJ_per_mol": {"298 K": 33, "500 K": 60, "700 K": 86}, "D3(BJ)_dispersion's_part_of_PBE0's_value_kJ_per_mol": -9.6}, "saddle_in_PBE0-D3(BJ)": {"imaginary_wavenumber_cm⁻¹": 786, "breaking": [{"bond": "O–H", "length_Å": 1.21, "order": 0.4}, {"bond": "Hf–O", "length_Å": 2.162, "order": 0.46}], "forming": [{"bond": "O–H", "length_Å": 1.19, "order": 0.41}, {"bond": "Hf–O", "length_Å": 2.206, "order": 0.43}], "moving_hydrogen's_intrinsic_charge_e": 0.38, "centre's_intrinsic_charge_e": 1.6, "atoms_Å": "Hf 0.000 0.000 0.000; C -1.988 -0.890 2.414; O -1.107 -0.289 1.528; H -2.926 -1.157 1.915; H -1.555 -1.801 2.841; H -2.224 -0.206 3.236; C -1.376 -1.013 -2.787; O -0.991 -0.436 -1.591; H -1.286 -0.300 -3.615; H -0.757 -1.886 -3.024; H -2.420 -1.341 -2.741; C 2.561 -1.983 0.049; O 1.300 -1.417 -0.023; H 2.810 -2.500 -0.885; H 2.611 -2.716 0.862; H 3.327 -1.220 0.229; C -0.531 2.841 -1.608; O -0.225 2.101 -0.457; H 0.357 2.997 -2.230; H -1.277 2.307 -2.200; H -0.936 3.818 -1.333; O 1.602 1.372 0.645; H 0.812 2.127 0.125; H 1.886 1.541 1.541"}}, "rates": {"method": "Transition-state theory for this one path, with no tunnelling or recrossing, for a free precursor molecule in 100 Pa of the co-reactant. It's capped where the step or its reverse would outrun the collisions of hard spheres 5 Å across. Where the two bind by over about 90 kJ/mol, most of the precursor can be held as their complex, and reacts more slowly than this. It's the forward rate alone, in the high-pressure limit, so a small molecule at a reactor's pressure can be far slower, and a surface far faster. The rates aren't checked against measurements, and an error of 10 kJ/mol changes one 8-fold at 300 °C. The methods share their entropies, whose error can be tenfold too, and isn't in the spread.", "200 °C": {"log10_of_the_rate_per_s": {"ωB97M-V": 3.8, "PBE0-D3(BJ)": 4.0, "r²SCAN-D4": 4.8, "ωB97M(2)": 3.6, "CCSD(T)": 3.4}, "spread_across_methods_in_powers_of_ten": 1.4, "in_ωB97M-V": {"set_by": "the saddle", "ΔH_kJ_per_mol": -9, "log10_of_the_prefactor_of_exp(−ΔH/RT)_per_s": 2.8}}, "300 °C": {"log10_of_the_rate_per_s": {"ωB97M-V": 3.7, "PBE0-D3(BJ)": 3.9, "r²SCAN-D4": 4.6, "ωB97M(2)": 3.6, "CCSD(T)": 3.4}, "spread_across_methods_in_powers_of_ten": 1.1, "in_ωB97M-V": {"set_by": "the saddle", "ΔH_kJ_per_mol": -8, "log10_of_the_prefactor_of_exp(−ΔH/RT)_per_s": 3.0}}, "400 °C": {"log10_of_the_rate_per_s": {"ωB97M-V": 3.7, "PBE0-D3(BJ)": 3.9, "r²SCAN-D4": 4.4, "ωB97M(2)": 3.6, "CCSD(T)": 3.5}, "spread_across_methods_in_powers_of_ten": 1.0, "in_ωB97M-V": {"set_by": "the saddle", "ΔH_kJ_per_mol": -8, "log10_of_the_prefactor_of_exp(−ΔH/RT)_per_s": 3.1}}}, "species": [{"species": "Hf(OMe)4", "name": "tetramethoxohafnium", "formula": "C4H12HfO4", "spin": "singlet", "starts_relaxed": {"by the learned potential": 32, "by DFT, until clearly higher": 1}, "in_PBE0-D3(BJ)": {"bonds_to_the_centre": [{"ligand": "OMe", "count": 4, "distances_Å": {"Hf–O": 1.915}, "bond_order": 0.96, "relaxed_force_constant_N_per_m": 408, "ligand's_intrinsic_charge_e": -0.39}], "angles_degrees": {"O–Hf–O": [109, 110]}, "centre's_charge_e": {"intrinsic": 1.58, "Bader": 2.69}, "dipole_moment_D": 0.06, "highest_filled_level_eV": -7.51, "orbital_gap_eV": 7.24, "zero_point_energy_kJ_per_mol": 433.2, "entropy_at_298_K_J_per_mol_K": 530, "strongest_harmonic_infrared_bands_[cm⁻¹,km/mol]": [[210, 117], [489, 280], [1229, 2054], [3002, 508], [3067, 325]], "atoms_Å": "Hf 0.000 0.000 0.000; C -1.729 -0.359 2.786; O -1.004 -0.218 1.616; H -2.666 -0.895 2.602; H -1.158 -0.920 3.533; H -1.976 0.620 3.212; C -1.537 -1.519 -2.493; O -0.899 -0.893 -1.437; H -1.780 -0.801 -3.283; H -0.901 -2.298 -2.926; H -2.470 -1.989 -2.163; C 3.018 -1.276 0.395; O 1.749 -0.748 0.228; H 3.200 -2.086 -0.318; H 3.142 -1.680 1.406; H 3.783 -0.508 0.240; C 0.259 3.214 -0.699; O 0.148 1.866 -0.403; H 1.310 3.503 -0.807; H -0.257 3.451 -1.635; H -0.182 3.825 0.096"}}, {"species": "H2O", "name": "water", "formula": "H2O", "smiles": "O", "spin": "singlet"}, {"species": "Hf(OH)(OMe)3", "name": "hydroxotrimethoxohafnium", "formula": "C3H10HfO4", "spin": "singlet", "starts_relaxed": {"by the learned potential": 32, "by DFT, until clearly higher": 1}, "in_PBE0-D3(BJ)": {"bonds_to_the_centre": [{"ligand": "OH", "count": 1, "distances_Å": {"Hf–O": 1.934}, "bond_order": 0.96, "relaxed_force_constant_N_per_m": 250, "ligand's_intrinsic_charge_e": -0.43}, {"ligand": "OMe", "count": 3, "distances_Å": {"Hf–O": 1.913}, "bond_order": 0.97, "relaxed_force_constant_N_per_m": 408, "ligand's_intrinsic_charge_e": -0.39}], "angles_degrees": {"O–Hf–O": [108, 109, 110]}, "centre's_charge_e": {"intrinsic": 1.6, "Bader": 2.7}, "dipole_moment_D": 0.73, "highest_filled_level_eV": -7.57, "orbital_gap_eV": 7.24, "zero_point_energy_kJ_per_mol": 356.3, "entropy_at_298_K_J_per_mol_K": 524, "strongest_harmonic_infrared_bands_[cm⁻¹,km/mol]": [[492, 198], [1228, 1384], [3004, 366], [3070, 239], [4034, 176]], "atoms_Å": "Hf 0.000 0.000 0.000; O -0.523 0.358 -1.827; H -1.144 0.663 -2.478; C -1.215 -2.911 0.960; O -0.721 -1.680 0.563; H -1.836 -2.809 1.856; H -1.828 -3.357 0.170; H -0.398 -3.603 1.189; C 3.294 -0.101 0.097; O 1.911 -0.054 0.078; H 3.646 -1.055 0.505; H 3.703 0.705 0.716; H 3.701 0.007 -0.915; C -1.077 2.315 2.081; O -0.664 1.371 1.156; H -1.603 1.840 2.915; H -0.220 2.864 2.487; H -1.755 3.039 1.618"}}, {"species": "MeOH", "name": "methanol", "formula": "CH4O", "smiles": "CO", "spin": "singlet"}], "run_times": ["search over shapes, conformers and spins, with the learned potential OrbMol-v2, 4 runs (3 to 21 atoms): 13 to 111 s each on 4 vCPUs (AMD EPYC).", "PBE0-D3(BJ) relaxations and vibrations, in the DFT code, 2 runs (18 to 21 atoms): 184 to 213 s each on 8 vCPUs (AMD EPYC).", "single points in four functionals, with PBE0's charges and bond orders, in the DFT code, 2 runs (18 to 21 atoms): 90 to 114 s each on 8 vCPUs (AMD EPYC).", "PBE0-D3(BJ) relaxations and vibrations, in the DFT code, 2 runs (3 to 6 atoms): 7 to 16 s each on 4 vCPUs (AMD EPYC).", "single points in four functionals, with PBE0's charges and bond orders, in the DFT code, 2 runs (3 to 6 atoms): 13 to 20 s each on 4 vCPUs (AMD EPYC).", "PBE0 single points without and with spin–orbit coupling, in the DFT code, 3 runs (18 to 24 atoms): 9 to 14 s each on 8 vCPUs (AMD EPYC).", "CCSD(T) in a triple-zeta basis, and MP2 in a quadruple-zeta one, in the DFT code, 2 runs (18 to 21 atoms): 240 to 528 s each on 32 vCPUs (AMD EPYC).", "PBE0 single points without and with spin–orbit coupling, in the DFT code, 2 runs (3 to 6 atoms): 3 to 7 s each on 4 vCPUs (AMD EPYC).", "CCSD(T) in a triple-zeta basis, and MP2 in a quadruple-zeta one, in the DFT code, 2 runs (3 to 6 atoms): 3 to 5 s each on 4 vCPUs (AMD EPYC).", "search for the saddle point, with the learned potential OrbMol-v2 (24 atoms): 650 s on 4 vCPUs (AMD EPYC).", "PBE0-D3(BJ) saddle search and vibrations, in the DFT code (24 atoms): 115 s on 16 vCPUs (AMD EPYC).", "single points in four functionals, with PBE0's charges and bond orders, in the DFT code (24 atoms): 107 s on 16 vCPUs (AMD EPYC).", "CCSD(T) in a triple-zeta basis, and MP2 in a quadruple-zeta one, in the DFT code (24 atoms): 35 s on one H200."]}